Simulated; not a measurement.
{"title": "Fe dissolved in TiSi", "series": ["Fe in silicides, between the sites", "Fe in silicides, on a metal's site", "Fe in silicides, on a non-metal's site", "Guests in TiSi, between the sites", "Guests in TiSi, on the Si site", "Guests in TiSi, on the Ti site"], "method": "Plane-wave PAW DFT in our DFT code, in a neutral periodic cell of the ideal crystal, of fixed size, at 0 K, with no zero-point energy or spin–orbit coupling. The learned potential PET-MAD-S 1.6 proposed starting structures, and gives none of the values. r²SCAN relaxed them with quicker settings: a 2×2×2 k-mesh, a smearing of 0.2 eV, coarser grids, larger cores for a host's late metals, and plane waves that fade out around 390 eV. r²SCAN's energies are single points at those structures, on a 6×6×5 mesh (interpolated from a coarser one) with that cutoff at 510 eV and a search for lower electronic and magnetic states, and are extrapolated from a smearing of 0.1 eV to none. PBEsol, RPBE and optB86b-vdW gave single points on the coarse mesh, with spin only where r²SCAN has moments and with those structures stretched to each one's own lattice, and take r²SCAN's correction for the mesh.", "definitions": "A solution energy is that of putting one guest atom in the crystal, and is positive where that costs energy. The guest comes from body-centred cubic Fe, whose atoms' moments, in μB, are 2.6 in r²SCAN, 2.1 in PBEsol, 2.2 in RPBE and 2.1 in optB86b-vdW. A removed host atom goes to a reservoir at either of two limits. Each is where the host meets that pure element (hexagonal close-packed Ti; diamond-cubic Si) or, if that comes first, where the other element's vacancies cost nothing. Each method has its own limits, which are named as in r²SCAN. These are outer bounds, which ignore antisites, the host's other compounds and any that the guest would form. A relaxation volume is by how much the defect would swell the crystal at a fixed shape (which the bulk modulus also assumes), from the cell's pressure. The strain energy is roughly what that swelling would take off the solution energy, and hasn't been taken off. A route's highest saddle includes the making of any vacancy, and so is its activation energy in equilibrium, along its easiest direction. Routes and sites that aren't listed aren't compared, and may be lower.", "known_errors": "These solution energies haven't been checked against measurements. Interstitials' barriers in compounds haven't been checked against measurements. In compounds, activation energies were on average 51% off the measured ones, and 9 of 10 were too high. That misses our mark for the values. In tests, a final mesh 1.6 times as dense moved 9 solution energies by 0.03 eV on average (0.9% of their size, and 0.06 eV at most). Cells of twice the size moved 15 solution energies by 0.05 eV on average (1.4% of their size, and 0.19 eV at most). VASP in our DFT code's place moved 9 solution energies by 0.01 eV on average (0.3% of their size, and 0.03 eV at most).", "host": {"name": "TiSi", "structure": "FeB type", "space_group": "Pnma (62)", "r²SCAN lattice constants, Å": [6.507, 3.631, 4.99], "r²SCAN bulk modulus, GPa": 155, "supercell": "96 sites, at least 11.91 Å from their images", "formation energy, eV per atom": {"r²SCAN": -0.8, "PBEsol": -0.85, "RPBE": -0.74, "optB86b-vdW": -0.77}, "r²SCAN mean Bader charges, e": {"Ti": 1.26, "Si": -1.26}, "r²SCAN chemical potentials, in eV from the pure elements'": {"Ti-rich": {"Ti": 0.0, "Si": -1.61}, "Si-rich": {"Ti": -1.61, "Si": 0.0}}}, "sites": {"on the Ti site": {"solution energy, eV": {"against pure Ti": {"r²SCAN": 2.37, "PBEsol": 2.21, "RPBE": 2.06, "optB86b-vdW": 2.19}, "Ti-rich": {"r²SCAN": 2.37, "PBEsol": 2.21, "RPBE": 2.06, "optB86b-vdW": 2.19}, "Si-rich": {"r²SCAN": 0.76, "PBEsol": 0.5, "RPBE": 0.59, "optB86b-vdW": 0.64}}, "agreement": "r²SCAN, PBEsol, RPBE and optB86b-vdW put its value against pure Ti from 2.06 to 2.37 eV, a spread of 13% of r²SCAN's value.", "in r²SCAN": {"guest's nearest atoms' distances, Å": {"Si": [2.51, 2.53, 2.53, 2.53, 2.53, 2.72, 2.75], "Ti": [3.17, 3.17, 3.23, 3.23, 3.25, 3.25]}, "guest's Bader charge, e": 0.34, "guest's Bader volume, Å³": 12.7, "guest's moment, μB": 2.66, "relaxation volume, Å³": -3.0, "those distances in the perfect crystal, Å": {"Si": [2.56, 2.57, 2.57, 2.57, 2.57, 2.72, 2.76], "Ti": [3.19, 3.19, 3.23, 3.23, 3.23, 3.23]}, "guest's distance from the site, Å": 0.02, "largest move of a host atom, Å": 0.06, "strain energy of the fixed cell, eV": 0.0, "atoms around the guest (x y z from it, Å)": "Si -0.83 0.00 -2.37; Si 1.78 -1.79 0.09; Si 1.78 1.79 0.09; Si -1.38 -1.80 1.13; Si -1.38 1.80 1.13; Si -0.83 0.00 2.59; Si 2.39 0.00 -1.36; Ti -2.28 1.81 -1.26; Ti -2.28 -1.81 -1.26; Ti 0.98 -1.82 -2.48; Ti 0.98 1.82 -2.48; Ti 0.97 -1.82 2.52; Ti 0.97 1.82 2.52; Ti -3.25 0.00 1.23; Ti 3.26 0.00 1.24"}}, "on the Si site": {"solution energy, eV": {"against pure Si": {"r²SCAN": 1.79, "PBEsol": 1.67, "RPBE": 1.45, "optB86b-vdW": 1.5}, "Ti-rich": {"r²SCAN": 0.18, "PBEsol": -0.04, "RPBE": -0.03, "optB86b-vdW": -0.05}, "Si-rich": {"r²SCAN": 1.79, "PBEsol": 1.67, "RPBE": 1.45, "optB86b-vdW": 1.5}}, "agreement": "r²SCAN, PBEsol, RPBE and optB86b-vdW put its value against pure Si from 1.45 to 1.79 eV, a spread of 19% of r²SCAN's value.", "in r²SCAN": {"guest's nearest atoms' distances, Å": {"Si": [2.36, 2.36], "Ti": [2.48, 2.53, 2.53, 2.59, 2.59, 2.77, 2.8]}, "guest's Bader charge, e": -1.04, "guest's Bader volume, Å³": 16.8, "guest's moment, μB": 2.06, "relaxation volume, Å³": 1.4, "guest's moment in the other methods, μB": {"PBEsol": 0.8, "RPBE": 1.41, "optB86b-vdW": 0.96}, "those distances in the perfect crystal, Å": {"Si": [2.39, 2.39], "Ti": [2.56, 2.57, 2.57, 2.57, 2.57, 2.72, 2.76]}, "guest's distance from the site, Å": 0.07, "largest move of a host atom, Å": 0.06, "strain energy of the fixed cell, eV": 0.0, "atoms around the guest (x y z from it, Å)": "Si -0.51 1.78 1.46; Si -0.51 -1.78 1.46; Ti 0.87 0.00 -2.33; Ti -1.38 1.83 -1.07; Ti -1.38 -1.83 -1.07; Ti 1.83 1.82 0.15; Ti 1.83 -1.82 0.15; Ti -2.37 0.00 1.44; Ti 0.88 0.00 2.66; Si -3.18 0.00 -0.98; Si 3.25 0.00 -0.98"}}, "added, as an interstitial": {"solution energy, eV": {"r²SCAN": 2.59, "PBEsol": 1.94, "RPBE": 2.05, "optB86b-vdW": 1.97}, "agreement": "r²SCAN, PBEsol, RPBE and optB86b-vdW put it from 1.94 to 2.59 eV, a spread of 25% of r²SCAN's value.", "in r²SCAN": {"form": "The guest lies off the sites, 2.02 Å from the nearest.", "guest's nearest atoms' distances, Å": {"Ti": [2.26, 2.27, 2.27, 2.28], "Si": [2.29, 2.34, 2.39, 2.39]}, "guest's Bader charge, e": -0.91, "guest's Bader volume, Å³": 12.6, "guest's moment, μB": 0.84, "relaxation volume, Å³": 14.3, "atoms around the guest (x y z from it, Å)": "Ti -2.21 0.00 0.47; Ti 0.38 2.02 -0.97; Ti 0.38 -2.02 -0.97; Ti 1.45 0.00 1.76; Si -1.13 0.00 -1.99; Si 2.14 0.00 -0.95; Si -0.52 1.78 1.50; Si -0.52 -1.78 1.50; Si -1.12 0.00 3.01; Si 2.75 1.85 0.48; Si 2.75 -1.85 0.48", "strain energy of the fixed cell, eV": 0.07}}}, "compared": {"Ti-rich": {"lowest of these sites": {"r²SCAN": "Si site", "PBEsol": "Si site", "RPBE": "Si site", "optB86b-vdW": "Si site"}, "each route's highest saddle over the guest on its lowest site, eV": {"as an interstitial": {"r²SCAN": 4.06, "PBEsol": 3.54, "RPBE": 3.64, "optB86b-vdW": 3.52}, "by Ti vacancies": {"r²SCAN": 8.5, "PBEsol": 8.57, "RPBE": 7.88, "optB86b-vdW": 8.29}}, "lowest of these routes": {"r²SCAN": "as an interstitial", "PBEsol": "as an interstitial", "RPBE": "as an interstitial", "optB86b-vdW": "as an interstitial"}}, "Si-rich": {"lowest of these sites": {"r²SCAN": "Ti site", "PBEsol": "Ti site", "RPBE": "Ti site", "optB86b-vdW": "Ti site"}, "each route's highest saddle over the guest on its lowest site, eV": {"as an interstitial": {"r²SCAN": 3.48, "PBEsol": 3.0, "RPBE": 3.02, "optB86b-vdW": 2.83}, "by Ti vacancies": {"r²SCAN": 4.69, "PBEsol": 4.61, "RPBE": 4.3, "optB86b-vdW": 4.51}}, "lowest of these routes": {"r²SCAN": "as an interstitial", "PBEsol": "as an interstitial", "RPBE": "as an interstitial", "optB86b-vdW": "as an interstitial"}}}, "run_times": ["r²SCAN relaxation of the perfect supercell, in our DFT code (96 atoms): 67 s on 16 vCPUs (AMD EPYC).", "r²SCAN single points at the full cutoff, on the fine mesh with a search for lower electronic states, and on the coarse mesh, in our DFT code, 6 runs (96 to 97 atoms): 23 to 38 s each on one H100.", "single points in PBEsol, RPBE, optB86b-vdW, in our DFT code, 4 runs (96 to 97 atoms): 10 to 45 s each on one H100.", "relaxations of a reference crystal or molecule in each functional, in our DFT code, 8 runs (2 to 8 atoms): 6 to 78 s each on 8 vCPUs (AMD EPYC).", "a search for single sites' forms with the learned potential PET-MAD-S 1.6, which only proposes structures, 2 runs (96 atoms): 108 to 134 s each on 4 vCPUs (AMD EPYC).", "r²SCAN relaxations of one site, in our DFT code, 2 runs (96 atoms): 188 to 212 s each on 8 vCPUs (AMD EPYC).", "a search for forms and paths with the learned potential PET-MAD-S 1.6, which only proposes structures (97 atoms): 536 s on 8 vCPUs (Intel Xeon).", "a stretch of the search for the lowest path, which is many r²SCAN relaxations and elastic bands, in our DFT code (97 atoms): 469 s on one H100."]}